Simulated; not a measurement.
{"formula": "HgZnS2", "space_group": "Pmc2_1", "property": "electronic permittivity and Born charges", "method": {"name": "HSE06 perturbation theory, with the ions held, on the structure from r²SCAN", "program": "dft", "known_error": "In our tests of HSE06 on 19 crystals without moments, the electronic permittivity was typically 2% from the measured one, and at worst 35% too low."}, "notes": ["The indices and the reflectance, at normal incidence, hold well below the gap and above the vibrations, and the polarisability is by Clausius and Mossotti's relation. A single permittivity is a mean over directions, and the single index and the reflectance follow from the mean electronic permittivity. The principal indices are listed lowest first, and the birefringence is their spread.", "Tensors have x along a and y in the plane of a and b, and a Born tensor is that of the atom at its site's listed position, with a row for each direction of the field. An element's sites are numbered in the structure's order.", "The structure's stability wasn't tested in HSE06.", "The values leave out spin–orbit coupling."], "caution": "Some of these results are doubtful; see the notes after them.", "values": {"electronic_permittivity": 6.17, "refractive_index": 2.48, "principal_refractive_indices": [2.456, 2.487, 2.51], "birefringence": 0.054, "reflectance_below_the_gap": 0.182, "electronic_polarisability_Å3_per_formula_unit": 13.6, "electronic_permittivity_tensor": [[6.03, 0, 0], [0, 6.19, 0], [0, 0, 6.3]], "born_charges_e": [{"site": "Hg", "mean": 2.52, "tensor": [[2.48, 0, 0], [0, 2.46, -0.13], [0, 0.17, 2.63]]}, {"site": "Zn", "mean": 2.11, "tensor": [[2.05, 0, 0], [0, 2.1, -0.15], [0, 0.19, 2.17]]}, {"site": "S1", "mean": -2.27, "tensor": [[-2.18, 0, 0], [0, -2.27, -0.02], [0, 0.02, -2.36]]}, {"site": "S2", "mean": -2.36, "tensor": [[-2.36, 0, 0], [0, -2.29, -0.01], [0, -0.07, -2.44]]}]}, "structure": {"cell": {"a": 3.951, "b": 6.954, "c": 6.565}, "sites": [["Hg", "2a", 0, 0.1729, 0], ["Zn", "2b", 0.5, 0.3378, 0.4914], ["S", "2a", 0, 0.1808, 0.3885], ["S", "2b", 0.5, 0.3565, 0.847]], "relaxed_in": "r²SCAN", "starting_structure": "a calculated one from the Alexandria database"}, "ground_state": {"method": "r²SCAN", "program": "dft", "energy_above_hull_meV_per_atom": 29, "magnetic_order": "none"}, "notes_on_the_results": {"notes": ["Where the gap without exact exchange is narrow or closed, as it is here, HSE06's electronic permittivity can be far off.", "The remaining notes are on the crystal's structure and ground state.", "Without spin–orbit coupling, a narrow gap in r²SCAN of a compound of Sb, Te, Hg or Tl can be too wide as well as too narrow."]}, "run_times": {"this_property": ["HSE06 single point (8 atoms, 48 k-points): 19 s on 16 vCPUs (AMD EPYC).", "HSE06 DFPT permittivity and Born charges with their ground state (8 atoms, 48 k-points, 576-point k-mesh for the field's response in a reduced basis, 1,280-point k-mesh for the sum of the electric susceptibility, 12-point k-mesh for the exact exchange in that response): 18 min on 32 vCPUs (Intel Xeon).", "Together these used 9.9 vCPU-hours."]}}